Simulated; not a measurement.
{"formula": "SiB3", "space_group": "Imma", "property": "point defect", "of": {"defect": "N on Si's site", "site": ["Si", "8i", 0.2315, 0.25, 0.5637]}, "method": {"name": "DD-RSH-CAM supercell at one k-point, with the atoms held where r²SCAN left them after a search in PBEsol, and corrected for its size", "program": "VASP 6.6.1, with our DFT code for the band gap and the permittivities, our DFT code for the step to the valence-band top, and pydefect 0.10.1 for the correction", "known_error": "Seventeen donors' levels were 0.19 eV from measured ones on average, but the six deeper than 0.1 eV were 0.4 off and the worst 1.7. Any check of this hybrid's levels against measurement, here or in the notes, used r²SCAN's step from the supercell's highest filled level to the valence-band top. None was repeated with the hybrid's own step, which is used here. That step is calculated in our DFT code, and is taken to be the same in VASP."}, "notes": ["Charges from +1 to −1 were calculated, in a supercell of 128 atoms whose images lie 10.4 Å apart. There, at one mean-value k-point, away from Γ, VASP relaxed eleven defect structures with PBEsol, and then, with r²SCAN, the best at each charge that the defect held. A relaxation stops, often at its first step in the second functional, once it is predicted to gain under 4 meV more in the first or 8 meV in the second, and that gain is counted. One that runs out of steps may have up to 50 meV left. The size correction (after Kumagai and Oba) uses a static permittivity of 8.9 to 15.3 by axis. Of two sites it is on the one that is lowest at a charge of +1, by 0.97 eV in PBEsol. Its other charges were started only there, and on another site its levels may differ.", "Only the nearest neighbours are listed, so longer bonds may be left out.", "The remaining notes are on the crystal's structure and ground state.", "The gap in r²SCAN is typically 20 to 30% too narrow, by our tests."], "caution": "Some of these results are doubtful; see the notes after them.", "structure": {"cell": {"a": 8.363, "b": 12.555, "c": 6.205}, "sites": [["Si", "8h", 0, 0.1545, 0.0025], ["Si", "8i", 0.2315, 0.25, 0.5637], ["B", "8h", 0, 0.0691, 0.7286], ["B", "8h", 0, 0.0744, 0.2764], ["B", "16j", 0.1107, 0.1126, 0.5027], ["B", "16j", 0.1749, 0.0016, 0.3447]], "relaxed_in": "r²SCAN", "starting_structure": "a calculated one from the Materials Project"}, "values": {"host_band_gap_eV": 2.14, "stable_charges": [0, -1], "further_charges_may_be_stable": true, "transition_levels": [{"charges": "0/-1", "above_valence_band_eV": 1.11, "below_conduction_band_eV": 1.03}]}, "ground_state": {"method": "r²SCAN", "program": "our DFT code", "energy_above_hull_meV_per_atom": 0, "magnetic_order": "none"}, "notes_on_the_results": {"notes": ["VASP then ran DD-RSH-CAM on two of the defect's structures and on the perfect cell, with the atoms held. Those are the states that were stable in r²SCAN or might become so, and the hybrid hasn't tested any other charge. The valence-band top is the perfect cell's highest level, moved by DD-RSH-CAM's own step from its k-point to the true top, and the gap of 2.1 eV is DD-RSH-CAM's by our DFT code. The step from the perfect cell's highest filled level to the valence-band top is 0.16 eV, by two DD-RSH-CAM runs in our DFT code on r²SCAN's structures: the perfect supercell at its one k-point, and the crystal's own cell on a k-mesh. Having only one k-point shifts that level, usually downwards through the exact exchange, and counting the step from it cancels that error. DD-RSH-CAM's share of exact exchange falls from 100% at short range to 10% at long range, which is the inverse of the crystal's electronic permittivity, and is half way between at 0.3 Å.", "As the Fermi level rises through the gap, the defect's charge goes from 0 to −1. (0/−1) lies 1.11 eV above the valence-band top and 1.03 eV below the conduction-band bottom. No positive state was found to be stable in the gap.", "Counting from the valence-band top, the study from r²SCAN's energies, in HSE06's gap of 2.2 eV, has (0/−1) at 1.25 eV. That puts (0/−1) 0.93 eV below HSE06's conduction-band bottom.", "At a charge of 0, with one unpaired electron and 45% of the atoms' spin on one N, it has 2 B at 1.63 Å and 1 Si at 1.91 Å, where Si had 2 B at 2.03 Å and 1 Si at 2.33 Å, and lies 0.5 Å off the site. At a charge of −1, it has 2 B at 1.58 Å and 1 Si at 1.86 Å, where Si had 2 B at 2.03 Å and 1 Si at 2.33 Å, and lies 0.6 Å off the site.", "The study in r²SCAN has this doubt. The charge +1 would be stable if its energy weren't taken to move with the valence-band top from r²SCAN to HSE06. In our runs HSE06 gave about two thirds of such defects a positive charge, so any level near that band may be wrong, and +1 may be stable."]}, "run_times": {"this_property": ["Our DFT code, r²SCAN DFPT permittivity and Born charges with their ground state (32 atoms, 72 k-points, further k-points of its own for the field's response): 34 s on 16 vCPUs (AMD EPYC).", "Our DFT code, RPA@r²SCAN dielectric matrix at one q-point with its ground state (32 atoms, 3 k-points, 1,359 empty bands, 150 eV screening cutoff): 36 s on 16 vCPUs (AMD EPYC).", "Our DFT code, DD-RSH-CAM single point (32 atoms, 36 k-points): 47 s on 16 vCPUs (AMD EPYC).", "Our DFT code, DD-RSH-CAM's screened stand-in single point with band energies (32 atoms, 36 k-points, bands at 2 k-points): 80 s on 16 vCPUs (AMD EPYC).", "Our DFT code, r²SCAN single point (32 atoms, 32 k-points): 9 s on 4 vCPUs (AMD EPYC).", "Our DFT code, HSE06 single point with band energies (32 atoms, 36 k-points, bands at 2 k-points): 71 s on 16 vCPUs (AMD EPYC).", "Our DFT code, r²SCAN single point with band energies (32 atoms, 75 k-points, bands at 4 k-points): 5 s on 16 vCPUs (AMD EPYC).", "Our DFT code, r²SCAN DFPT Γ-point phonons, permittivity and Born charges with their ground state (32 atoms, 72 k-points, further k-points of its own for the field's response): 85 s on 16 vCPUs (AMD EPYC).", "pydefect, finite-size charge corrections, 11 runs: 2 to 3 s each on 4 vCPUs, summing to 25 s.", "Our DFT code, DD-RSH-CAM single point of the perfect supercell for the step to the valence-band top (128 atoms, 1 k-point): 22 s on 16 vCPUs (Intel Xeon).", "Our DFT code, DD-RSH-CAM single point with band edges for the step to the valence-band top (32 atoms, 80 k-points): 41 s on 16 vCPUs (Intel Xeon).", "Its runs, timed or not, include those on the perfect crystal, and the semilocal search for the defect's structures."]}}